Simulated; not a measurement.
{"formula": "Li2HPO3·H2O", "space_group": "P2_1/c", "property": "band gap under pressure", "method": {"name": "r²SCAN+rVV10, from cells of slightly less and more volume with the shape and atoms relaxed, at 0 K", "program": "dft", "known_error": "In our tests of r²SCAN on nine mostly stiff crystals without moments, the gap's dE/d ln V was on average 1.0 eV from the measured one and its dE/dP 7 meV per GPa, though a soft crystal's error per GPa can be many times that."}, "notes": ["Its molecules, chains or layers are only weakly bound to one another, so the modulus, and any slope per GPa, is rough.", "The remaining notes are on the crystal's structure and ground state.", "The gap in r²SCAN+rVV10 is typically 20 to 30% too narrow, by our tests."], "values": {"gap_slope_with_pressure_meV_per_GPa": 175, "gap_slope_with_log_volume_eV": -5.18, "least_direct_gap_slope_with_log_volume_eV": -5.18, "hydrostatic_bulk_modulus_GPa": 29.6}, "structure": {"cell": {"a": 4.985, "b": 8.975, "c": 16.646, "beta": 93.41}, "sites": [["Li", "4e", 0.1771, 0.1478, 0.0468], ["Li", "4e", 0.1887, 0.6796, 0.6114], ["Li", "4e", 0.3047, 0.6686, 0.9461], ["Li", "4e", 0.3069, 0.1569, 0.4399], ["H", "4e", 0.0755, 0.7358, 0.2511], ["H", "4e", 0.2271, 0.0111, 0.8078], ["H", "4e", 0.2271, 0.0632, 0.288], ["H", "4e", 0.3062, 0.0225, 0.6818], ["H", "4e", 0.2884, 0.0802, 0.1984], ["H", "4e", 0.3886, 0.7341, 0.2426], ["P", "4e", 0.2002, 0.0113, 0.602], ["P", "4e", 0.3023, 0.0019, 0.8905], ["O", "4e", 0.1054, 0.5066, 0.8952], ["O", "4e", 0.18, 0.6394, 0.4222], ["O", "4e", 0.185, 0.1425, 0.9276], ["O", "4e", 0.2238, 0.7112, 0.7281], ["O", "4e", 0.2623, 0.1378, 0.2473], ["O", "4e", 0.3021, 0.1481, 0.5581], ["O", "4e", 0.3106, 0.6331, 0.0671], ["O", "4e", 0.3907, 0.0002, 0.1028]], "relaxed_in": "r²SCAN+rVV10", "starting_structure": "a calculated one from the Materials Project"}, "ground_state": {"method": "r²SCAN+rVV10", "program": "dft", "energy_above_hull_meV_per_atom": 18, "band_gap_eV": 6.82, "magnetic_order": "none"}, "notes_on_the_results": {"notes": ["With 2% less and more volume (steps of 0.02 in ln V), and the shape and atoms relaxed, the pressure changes by +0.64 and −0.55 GPa, which is a bulk modulus of 29.6 GPa. Each 1% of volume changes a by 0.16%, b by 0.14% and c by 0.67%, and the angles too.", "The r²SCAN+rVV10 gap changes by +101 meV when squeezed and by −106 meV when stretched, so dE/d ln V is −5.18 eV and dE/dP is 175.1 meV per GPa.", "The gap stays direct, so the least direct gap has nearly the same slope."]}, "run_times": {"this_property": ["r²SCAN+rVV10 relaxation in a fixed cell, 9 runs (80 atoms, 60 k-points): from 31 s (4 steps) to 2.2 min (7 steps) on 16 vCPUs, summing to 13 min.", "r²SCAN+rVV10 single point with band energies, 3 runs (80 atoms): from 18 s (16 k-points, bands at 24 k-points) to 33 s (16 k-points, bands at 42 k-points) on 16 vCPUs (Intel Xeon), summing to 80 s.", "Together these used 3.7 vCPU-hours."]}}